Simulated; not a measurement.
{"formula": "Ti5NbRu4", "space_group": "P4/mmm", "property": "electric field gradients and quadrupole couplings", "method": {"name": "r²SCAN", "program": "dft", "known_error": "In our tests on 74 crystals, 83 quadrupole couplings of various elements lay typically 10% from the measured ones, and within 25% four times in five, though small ones can be far off."}, "notes": ["The gradients are for atoms at rest. Vzz is the tensor's principal value of largest size. A coupling is the size of eQVzz/h, for the isotope's tabulated quadrupole moment Q (Stone, IAEA, INDC(NDS)-0833, 2021). A site's number counts its element's sites in the structure's order."], "structure": {"cell": {"a": 3.07, "c": 15.937}, "sites": [["Ti", "1a", 0, 0, 0], ["Ti", "2g", 0, 0, 0.1925], ["Ti", "2g", 0, 0, 0.3839], ["Nb", "1d", 0.5, 0.5, 0.5], ["Ru", "2h", 0.5, 0.5, 0.0963], ["Ru", "2h", 0.5, 0.5, 0.2893]], "relaxed_in": "r²SCAN", "starting_structure": "a calculated one from the Alexandria database"}, "values": {"sites": {"Ti1": {"Vzz_1e21_V_per_m2": -0.1, "asymmetry": 0.0, "isotope": "49Ti", "quadrupole_coupling_size_MHz": 0.573, "highest_NQR_line_MHz": 0.123}, "Ti2": {"Vzz_1e21_V_per_m2": -0.09, "asymmetry": 0.0, "isotope": "49Ti", "quadrupole_coupling_size_MHz": 0.508, "highest_NQR_line_MHz": 0.109}, "Ti3": {"Vzz_1e21_V_per_m2": 0.64, "asymmetry": 0.0, "isotope": "49Ti", "quadrupole_coupling_size_MHz": 3.83, "highest_NQR_line_MHz": 0.82}, "Nb": {"Vzz_1e21_V_per_m2": 0.75, "asymmetry": 0.0, "Vzz_axis": "along c", "isotope": "93Nb", "quadrupole_coupling_size_MHz": 5.79, "highest_NQR_line_MHz": 0.965}, "Ru1": {"Vzz_1e21_V_per_m2": -0.18, "asymmetry": 0.0, "isotope": "101Ru", "quadrupole_coupling_size_MHz": 1.97, "highest_NQR_line_MHz": 0.591}, "Ru2": {"Vzz_1e21_V_per_m2": -0.81, "asymmetry": 0.0, "isotope": "101Ru", "quadrupole_coupling_size_MHz": 9.04, "highest_NQR_line_MHz": 2.71}}}, "ground_state": {"method": "r²SCAN", "program": "dft", "energy_above_hull_meV_per_atom": 16, "magnetic_order": "none"}, "notes_on_the_results": {"notes": ["By Löwdin's projections, Nb's d orbitals hold 4.53 electrons, and dxy + dx²−y² − (dxz + dyz)/2 − dz² is −0.04, with z along the axis of Vzz. These counts move charge from anions to cations, so they compare only between sites with like neighbours, and to about 0.03 electron. A positive imbalance makes Vzz more positive, but uneven p orbitals, which aren't counted, often outweigh it.", "At Ti1, Ti2, Ti3, Ru1 and Ru2, a coarser mesh of k-points may change the gradient by up to a quarter, or by 0.04 × 10²¹ V/m² where it is small."]}, "run_times": {"this_property": ["r²SCAN single point with electric field gradients, 2 runs (10 atoms): 15 s (1,350 k-points) and 19 s (2,646 k-points) on 16 vCPUs (AMD EPYC).", "r²SCAN single point (10 atoms, 576 k-points): 27 s on 4 vCPUs (AMD EPYC).", "Together these used 11 vCPU-minutes."]}}